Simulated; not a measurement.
{"formula": "LiAuO2", "space_group": "I4_122", "property": "relaxed structure and formation energy", "method": {"name": "r²SCAN", "program": "our DFT code", "known_error": "On oxides and halides in our tests, it missed measured formation enthalpies by 0.07 eV per atom and volumes by 1% on average. Its competing phases and elements may have used any of our builds. Put on one zero, their energies agreed within 0.13 meV per atom in nine of ten, but about one magnetic run in fifty ended in another state."}, "notes": ["A learned potential took the relaxation's first steps, and DFT finished it. No distortion of lower symmetry was looked for, except any that an order of spins or orbitals brings, so the crystal may be unstable against one.", "The values with spin–orbit coupling rest on a further run, with no atom moved. All the others leave it out. In our tests on six compounds, our DFT code and VASP differed by 0.01 eV per atom on average in the coupling's effect on the formation energy.", "The hull is built from a list of measured and predicted phases of these elements, in the same method. Most of those were relaxed by a learned potential and then loosely by DFT, which in a few left the potential's cell as it was.", "In our tests the cohesive energies of 22 transition metals missed by 0.4 eV per atom on average, and a compound carries its elements' errors in proportion.", "The formation energy is relative to bcc Li, fcc Au and O₂ molecules.", "The relaxed crystal is itself among the listed phases, one from the Materials Project.", "In our tests on compounds of Rh, Ir, Pd, Pt or Au with oxygen or a halogen, the gap in r²SCAN was typically 30 to 50% narrower than HSE06's, which may itself be too wide.", "With spin–orbit coupling a gap in r²SCAN is usually too narrow, so it needn't be nearer the real one than the gap without."], "values": {"formation_energy_eV_per_atom": -1.008, "energy_above_hull_meV_per_atom": 17, "cohesive_energy_eV_per_atom": 3.68, "band_gap_eV": 1.97, "gap_is_direct": false, "least_direct_gap_eV": 1.98, "density_g_per_cm3": 8.34, "volume_Å3_per_atom": 11.74, "magnetic_order": "none", "formation_energy_with_spin_orbit_eV_per_atom": -1.031, "band_gap_with_spin_orbit_eV": 1.78, "least_direct_gap_with_spin_orbit_eV": 1.8, "dimensions_of_bonding": 3, "is_polar": false, "nearest_neighbours_Å": {"Li–O": 1.98, "Au–O": 2.0}, "neighbours": {"Li": "4 O at 1.98 Å [LiO₄ square, angles 84 to 96°]", "Au": "4 O at 2.00 Å [AuO₄ square, angles 83 to 97°]", "O": "2 Li at 1.98 Å and 2 Au at 2.00 Å"}, "shortest_distances_of_other_pairs_Å": {"Li–Au": 2.98, "Li–Li": 3.38, "Au–Au": 3.38}, "lowest_mixture_of_other_formulas": [{"formula": "Li3AuO3", "space_group": "P4_2/mnm", "share_of_atoms": 0.583, "formation_energy_eV_per_atom": -1.503, "structure_is_from": "the Materials Project"}, {"formula": "Au2O3", "space_group": "Fdd2", "share_of_atoms": 0.417, "formation_energy_eV_per_atom": -0.144, "structure_is_from": "the Materials Project"}], "energy_above_that_mixture_meV_per_atom": -71}, "structure": {"cell": {"a": 4.211, "c": 10.593}, "sites": [["Li", "4a", 0, 0, 0], ["Au", "4b", 0, 0, 0.5], ["O", "8f", 0.7538, 0.25, 0.125]], "relaxed_in": "r²SCAN", "before_relaxation": {"source": "a calculated one from the Materials Project", "space_group": "I4_122", "cell": {"a": 4.21, "c": 10.613}, "sites": [["Li", "4a", 0, 0, 0], ["Au", "4b", 0, 0, 0.5], ["O", "8f", 0.7549, 0.25, 0.125]]}}, "notes_on_the_results": {"notes": ["Through its 4 O, Li shares edges with 2 Au, and corners with 4 Li (Li–O–Li 117°) and 4 Au. Through its 4 O, Au shares edges with 2 Li, and corners with 4 Li and 4 Au (Au–O–Au 115°).", "The crystal lies 17 meV per atom above another structure of this formula, one built by analogy with a form of LiAgO₂, in space group P4_2/mmc. That structure has a formation energy of −1.025 eV per atom and 11.7 Å³ per atom, and is listed with 8 atoms in its primitive cell. On its own mesh of k-points, that structure's gap is 1.4 eV in r²SCAN.", "No moments survive from a start with parallel spins.", "The band gap is indirect, from the zone-boundary point k = (0.5, 0, 0.5) to a point near k = (0.33, 0, 1). The least direct gap lies at a point near k = (0.33, 0, 1). Here k is in the reciprocal axes of the conventional cell."]}, "run_times": {"relaxation_and_ground_state": ["Our DFT code, r²SCAN single point, 3 runs (8 atoms): from 6 s (75 k-points) to 10 s (128 k-points, spin-polarised) on 4 vCPUs (Intel Xeon), summing to 24 s.", "Our DFT code, r²SCAN relaxation (8 atoms, 128 k-points, 6 steps): 10 s on 4 vCPUs (Intel Xeon 6975P-C).", "Our DFT code, r²SCAN single point with band energies, 2 runs (8 atoms, 128 k-points): 13 s (bands at 17 k-points) and 17 s (bands at 67 k-points) on 4 vCPUs (Intel Xeon).", "Our DFT code, r²SCAN+SOC single point with band energies (8 atoms, 75 k-points, bands at 12 k-points): 3 s on one H100 GPU.", "Our DFT code, r²SCAN+SOC single point with band energies (8 atoms, 75 k-points, with a search for the band edges over many further k-points): 18 s on 4 vCPUs (Intel Xeon Platinum 8488C).", "Together these used 5.5 vCPU-minutes and 3 s of an H100."]}}